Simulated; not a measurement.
{"formula": "La2PdSn", "space_group": "Amm2", "property": "Mössbauer parameters", "of": {"nucleus": "119Sn"}, "method": {"name": "r²SCAN", "program": "dft", "known_error": "In our tests its isomer shifts missed 27 measured ones by 0.12 mm/s on average, and its splittings were typically a quarter off, and too large for tin(II)."}, "notes": ["The parameters are for atoms at rest. Velocities are for the γ ray of 23.87 keV. The splitting has the sign of eQVzz, for the excited level's tabulated quadrupole moment Q of −132 mb (Stone, IAEA, INDC(NDS)-0833, 2021).", "The isomer shift is against CaSnO₃ or SnO₂, from the density at the nucleus by a straight line that is fitted to the measured shifts of 27 sites. How well it ranks similar crystals hasn't been tested.", "Spin–orbit coupling is left out, which can move the gradients at and beside Sn. In our tests it moved some heavy elements' by next to nothing, and Bi's in Bi₂Se₃ by over half.", "Where the asymmetry is near 1, the signs and Vzz's axis say little."], "values": {"sites": {"Sn": {"isomer_shift_mm_per_s": 1.88, "quadrupole_splitting_mm_per_s": -0.58, "Vzz_1e21_V_per_m2": 6.11, "asymmetry": 0.96, "Vzz_axis": "along a"}}}, "structure": {"cell": {"a": 4.552, "b": 4.383, "c": 11.774}, "sites": [["La", "2a", 0, 0, 0], ["La", "2b", 0.5, 0, 0.2791], ["Pd", "2a", 0, 0, 0.7263], ["Sn", "2b", 0.5, 0, 0.5673]], "relaxed_in": "r²SCAN", "starting_structure": "a calculated one from the Open Quantum Materials Database"}, "ground_state": {"method": "r²SCAN", "program": "dft", "energy_above_hull_meV_per_atom": 77, "magnetic_order": "none"}, "notes_on_the_results": {"notes": ["By Löwdin's projections, Sn's valence shell holds 1.36 s and 3.18 p electrons, of which the p orbital along the axis of Vzz holds 1.02 electrons, and the two across it 1.08 each on average. These counts move charge from anions to cations, so they compare only between sites with like neighbours, and to about 0.03 electron. In our tests an imbalance of under 0.2 electron followed the gradient poorly. In a few test crystals an s electron was worth about +3.6 mm/s of shift, and a p electron −0.4."]}, "run_times": {"this_property": ["r²SCAN single point with electric field gradients, 2 runs (4 atoms): 26 s (3,600 k-points) and 59 s (9,000 k-points) on 16 vCPUs.", "r²SCAN single point (4 atoms, 1,920 k-points): 65 s on 4 vCPUs (AMD EPYC).", "Together these used 27 vCPU-minutes."]}}